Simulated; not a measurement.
{"formula": "AgGaGeS4", "space_group": "I-4", "property": "lattice thermal conductivity", "of": {"temperature_K": 300}, "method": {"name": "the phonons' Boltzmann equation with three-phonon, four-phonon and isotope scattering, and wave-like tunnelling between branches, on forces from r²SCAN", "program": "The DFT code, phono3py 4.13 and FourPhonon 1.3, with our own scripts for the force constants", "known_error": "In our test of r²SCAN near 300 K on 44 crystals that are bonded in three dimensions, it lay typically 13% above single crystals' measured values and 50% above polycrystals', and one in ten was off by a factor of 2."}, "notes": ["The crystal is taken as perfectly ordered, and any mixing of its elements on one kind of site, as in a solid solution, would usually lower the conductivity, and greatly if their masses differ widely.", "The conductivity is a mean over directions, for the perfect lattice as it is at 0 K, whether or not that survives to this temperature.", "The force constants were fitted to the forces in 206 randomly displaced supercells, with Born charges found by perturbation theory with r²SCAN.", "The strongest bonds set the cubic forces' share, which says little of a loosely held atom.", "The carriers' medians are weighted by the heat that each mode carries, and that of the free path needn't be the product of the other two. These medians follow whichever modes still carry the heat, so more scattering can raise them.", "Branches are counted from the lowest at each wavevector.", "The phonons' mesh has 1,694 wavevectors, and a listed mode's share of the heat is that of all its equivalent wavevectors together. The modes nearest Γ also stand for the longer waves that the mesh misses, so their shares, and those of the lowest frequencies, depend on the mesh. The four-phonon rates are sampled at random, so the lifetime and share of a mode that is scattered mostly that way can be far off.", "Tunnelling between branches is in the conductivity, and is left out of the shares of the heat and of the medians.", "Wavevectors q are in the reciprocal axes of the conventional cell.", "The remaining notes are on the crystal's structure and ground state.", "r²SCAN puts Cu's and Ag's filled d levels too high, so such a compound's gap is typically 0.6 to 1.1 eV too narrow, and can close."], "caution": "The crystal's structure or ground state is in some doubt; see the notes after the results.", "values": {"conductivity_W_per_m_K": 2.7, "conductivity_by_axis_W_per_m_K": {"a": 2.6, "b": 2.6, "c": 2.9}, "isotopically_pure_conductivity_W_per_m_K": 2.7, "conductivity_in_100_nm_grains_W_per_m_K": 1.6, "conductivity_by_axis_within_one_100_nm_grain_W_per_m_K": {"a": 1.5, "b": 1.5, "c": 1.8}, "frequency_below_which_heat_is_carried_in_100_nm_grains_cm-1": {"50%": 43, "90%": 104}, "percent_of_heat_by_the_lowest_three_branches_in_100_nm_grains": 64, "lattice_thermal_diffusivity_mm2_per_s": 1.6, "isochoric_heat_capacity_MJ_per_m3_K": 1.63, "heat_carriers": {"median_free_path_nm": 49, "median_speed_km_per_s": 2.0, "median_lifetime_ps": 23, "percent_of_heat_capacity_that_carries_half_the_heat": 0.58}, "frequency_below_which_heat_is_carried_cm-1": {"50%": 30, "90%": 92}, "percent_of_heat_by_frequency_cm-1": {"0 to 20": 26, "20 to 40": 37, "40 to 60": 14, "60 to 80": 5, "80 to 100": 10, "100 to 120": 3, "over 120": 4}, "percent_of_heat_by_branch": {"1": 34, "2": 21, "3": 22, "4": 4, "5": 4, "6": 9, "7 to 21": 5}, "modes_that_carry_the_most_heat": [{"branch": 3, "at": "q = (1/11, 0, 0)", "equivalent_wavevectors": 4, "frequency_cm-1": 20, "speed_km_per_s": 3.8, "lifetime_ps": 94, "percent_of_heat": 6.0}, {"branch": 1, "at": "q = (1/11, 0, 0)", "equivalent_wavevectors": 4, "frequency_cm-1": 11, "speed_km_per_s": 2.2, "lifetime_ps": 250, "percent_of_heat": 5.2}, {"branch": 3, "at": "q = (0, 0, 1/7)", "equivalent_wavevectors": 2, "frequency_cm-1": 19, "speed_km_per_s": 3.8, "lifetime_ps": 170, "percent_of_heat": 5.0}, {"branch": 1, "at": "q = (1/11, 0, 1/7)", "equivalent_wavevectors": 8, "frequency_cm-1": 12, "speed_km_per_s": 1.6, "lifetime_ps": 180, "percent_of_heat": 3.7}, {"branch": 3, "at": "q = (1/11, 0, 1/7)", "equivalent_wavevectors": 8, "frequency_cm-1": 30, "speed_km_per_s": 3.8, "lifetime_ps": 23, "percent_of_heat": 2.5}, {"branch": 2, "at": "q = (1/11, 0, 1/7)", "equivalent_wavevectors": 8, "frequency_cm-1": 19, "speed_km_per_s": 2.4, "lifetime_ps": 56, "percent_of_heat": 2.5}, {"branch": 1, "at": "q = (1/11, 1/11, 1/7)", "equivalent_wavevectors": 8, "frequency_cm-1": 16, "speed_km_per_s": 1.9, "lifetime_ps": 95, "percent_of_heat": 2.5}, {"branch": 3, "at": "q = (1/11, 1/11, 0)", "equivalent_wavevectors": 4, "frequency_cm-1": 28, "speed_km_per_s": 3.6, "lifetime_ps": 42, "percent_of_heat": 2.1}], "heat_capacity_weighted_anharmonic_linewidth_percent_of_frequency": 2.0, "cubic_forces_at_classical_thermal_displacements_percent_of_harmonic": 18, "four_phonon_percent_of_heat_carrying_phonons_scattering": 16, "tunnelling_percent_of_conductivity": 3}, "measured": ["Measured on AgGaGeS4 (Fdd2): thermal conductivity 0.399 W/(m K) (single crystal, 298 K)."], "structure": {"cell": {"a": 5.737, "c": 9.675}, "sites": [["Ag", "2a", 0, 0, 0], ["Ga", "2b", 0, 0, 0.5], ["Ge", "2c", 0, 0.5, 0.25], ["S", "8g", 0.2187, 0.2435, 0.3646]], "relaxed_in": "r²SCAN", "starting_structure": "a calculated one from the Alexandria database"}, "ground_state": {"method": "r²SCAN", "program": "dft", "energy_above_hull_meV_per_atom": 0, "magnetic_order": "none"}, "notes_on_the_results": {"notes": ["The conductivity would be 21% higher without four-phonon scattering, and unchanged in the relaxation-time approximation.", "Our own correction for the longest sound waves, which phono3py's mesh samples poorly, gives 14% of the conductivity.", "The grains' walls are taken to scatter every phonon. The conductivity in grains includes 0.09 W/(m K) of tunnelling, which was calculated again with the walls' scattering added to the modes' widths. The values by axis within one grain include tunnelling.", "Tunnelling isn't calculated again for the mean values without four-phonon scattering and with one isotope of each element, but is held at 0.09 W/(m K).", "By the fitted force constants, the lowest optical mode at Γ is 60 cm⁻¹, moving the atoms mostly perpendicular to c, with 54% of its kinetic energy on Ag, 29% on S and 12% on Ge; and the lowest mode of the waves that double the cell, at q = (1/2, 0, 1/2), is 39 cm⁻¹, with 51% of its kinetic energy on Ag, 23% on S, 14% on Ge and 12% on Ga. Under 40 cm⁻¹ the fit can be off by tens of cm⁻¹, and can hide a weak instability. A mode can be low because its atoms are heavy, so these shares needn't show which atom is held most loosely.", "A separate calculation of its harmonic spectrum, by frozen waves, found no imaginary mode at its own wavevectors.", "The remaining notes are on the crystal's structure and ground state.", "Learned potentials relaxed some other structures of this formula and put them higher, and DFT didn't calculate them, so one may still be lower."]}, "run_times": {"this_property": ["Drawing of randomly displaced supercells: 1 s on 4 vCPUs (AMD EPYC).", "r²SCAN single point, 180 runs: from 8 s (21 atoms, 12 k-points) to 31 s (35 atoms, 9 k-points) on 4 vCPUs, summing to 57 min.", "r²SCAN single point, 30 runs: from 8 s (21 atoms, 32 k-points) to 14 s (35 atoms, 12 k-points) on 16 vCPUs (AMD EPYC), summing to 5.2 min.", "r²SCAN DFPT permittivity and Born charges with their ground state (7 atoms, 5×5×5 k-mesh, further k-points of its own for the field's response): 9 s on 16 vCPUs (AMD EPYC).", "phono3py and FourPhonon, phonon Boltzmann transport with three-phonon scattering and randomly sampled four-phonon processes, after a fit of force constants to given forces (7 atoms, 1,694 three-phonon q-points): 4.4 min on 16 vCPUs (AMD EPYC).", "Together these used 6.4 vCPU-hours."]}}